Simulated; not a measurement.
{"formula": "C12H11ClN2O8", "space_group": "C2/c", "property": "band gap", "method": {"name": "HSE06, without phonons or spin–orbit coupling, but for the values that name the coupling", "program": "dft", "known_error": "In our tests on crystals of molecules or rare-gas atoms, HSE06's gap was 2 to 4.6 eV narrower than our G₀W₀'s and 3.8 narrower than one measured band gap, though 0.3 above one edge of absorption."}, "notes": ["Coordinates of k are in the reciprocal axes of the conventional cell."], "structure": {"cell": {"a": 11.444, "b": 9.47, "c": 13.578, "beta": 114.47}, "sites": [["C", "8f", 0.0998, 0.1965, 0.588], ["C", "8f", 0.1106, 0.2268, 0.6909], ["C", "8f", 0.1204, 0.3039, 0.5275], ["C", "8f", 0.151, 0.4393, 0.5706], ["C", "8f", 0.1573, 0.4647, 0.6729], ["C", "8f", 0.1779, 0.4466, 0.0066], ["H", "4c", 0.25, 0.25, 0], ["H", "8f", 0.0768, 0.0903, 0.5568], ["H", "8f", 0.0995, 0.1493, 0.7448], ["H", "8f", 0.1136, 0.2843, 0.4467], ["H", "8f", 0.1476, 0.3831, 0.808], ["H", "8f", 0.1747, 0.4323, 0.2105], ["O", "8f", 0.0504, 0.0493, 0.3456], ["O", "8f", 0.1017, 0.2266, 0.2469], ["O", "8f", 0.1544, 0.4721, 0.9106], ["O", "8f", 0.2235, 0.331, 0.0566], ["N", "8f", 0.1378, 0.3588, 0.7293], ["Cl", "4e", 0, 0.1389, 0.25]], "relaxed_in": "r²SCAN+rVV10", "starting_structure": "a measured one from the Crystallography Open Database"}, "values": {"band_gap_eV": 4.73, "gap_type": "indirect, but nearly direct", "valence_top_at": "zone-boundary point k = (0.5, 0.5, 0)", "conduction_bottom_at": "zone-boundary point k = (0.5, 0.5, −0.5)", "least_direct_gap_eV": 4.74, "least_direct_gap_at": "zone-boundary point k = (0.5, 0.5, −0.5)", "band_gap_with_spin_orbit_eV": 4.73}, "ground_state": {"method": "r²SCAN+rVV10", "program": "dft", "energy_above_hull_meV_per_atom": 428, "band_gap_eV": 3.47, "magnetic_order": "none"}, "notes_on_the_results": {"notes": ["At their nearest, the two edges' k-points lie 0.25 Å⁻¹ apart.", "Spin–orbit coupling doesn't change the gap in r²SCAN on this structure, and so is taken not to change HSE06's.", "The remaining notes are on the crystal's structure and ground state.", "Its volume ends 7% smaller than in the measured structure from which it began. The calculation leaves out thermal and zero-point expansion."]}, "run_times": {"this_property": ["HSE06 single point with band energies (68 atoms, 9 k-points, bands at 5 k-points): 38 s on 16 vCPUs (Intel Xeon).", "r²SCAN single point, 2 runs (68 atoms): 5 s (18 k-points) and 53 s (75 k-points) on 16 vCPUs.", "r²SCAN single point with band energies, 3 runs (68 atoms, 18 k-points): from 14 s (bands at 39 k-points) to 49 s (bands at 34 k-points) on 16 vCPUs, summing to 93 s.", "r²SCAN+SOC single point with band energies (68 atoms, 18 k-points, with a search for the band edges over many further k-points): 38 s on 16 vCPUs (Intel Xeon).", "Together these used 61 vCPU-minutes.", "Of these, the runs added for a study of the band edges with spin–orbit coupling (methods run: r²SCAN, r²SCAN+SOC) used 50 vCPU-minutes.", "A calculation may also rest on runs that weren't added for it."]}}